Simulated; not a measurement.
{"formula": "LaSbS2Br2", "space_group": "P2_1/c", "property": "point defect", "of": {"defect": "La vacancy", "site": ["La", "4e", 0.3775, 0.6239, 0.256]}, "method": {"name": "r²SCAN+rVV10 supercell at one k-point, searched from several starting structures in PBEsol, corrected for its size, and set against HSE06's band edges", "program": "VASP 6.6.1, with our DFT code for the band edges and the permittivity, and pydefect 0.10.1 for the correction"}, "notes": ["Charges from +1 to −3 were calculated, in a supercell of 96 atoms whose images lie 12.7 Å apart. There, at one mean-value k-point, away from Γ, VASP relaxed 61 defect structures with PBEsol, and then, with r²SCAN+rVV10, the best at each charge that the defect held. A relaxation stops, often at its first step in the second functional, once it is predicted to gain under 4 meV more in the first or 8 meV in the second, and that gain is counted. One that runs out of steps may have up to 50 meV left. The size correction (after Kumagai and Oba) uses a static permittivity of 9.7 to 13.4 by axis. Of two sites it is on the one that is lowest at a charge of −3, by 0.47 eV in PBEsol. Its other charges were started only there, and on another site its levels may differ.", "The remaining notes are on the crystal's structure and ground state.", "The gap in r²SCAN+rVV10 is typically 20 to 30% too narrow, by our tests."], "caution": "Some of these results are doubtful; see the notes after them.", "structure": {"cell": {"a": 8.796, "b": 9.226, "c": 17.235, "beta": 104.43}, "sites": [["La", "4e", 0.1125, 0.1307, 0.2354], ["La", "4e", 0.3775, 0.6239, 0.256], ["Sb", "4e", 0.2277, 0.6584, 0.9462], ["Sb", "4e", 0.2328, 0.0464, 0.9569], ["S", "4e", 0.0287, 0.6498, 0.4492], ["S", "4e", 0.1613, 0.6699, 0.8017], ["S", "4e", 0.1644, 0.0703, 0.8121], ["S", "4e", 0.4262, 0.6481, 0.4483], ["Br", "4e", 0.0532, 0.617, 0.1261], ["Br", "4e", 0.3375, 0.5668, 0.6573], ["Br", "4e", 0.3419, 0.1801, 0.6647], ["Br", "4e", 0.4223, 0.1208, 0.3685]], "relaxed_in": "r²SCAN+rVV10", "starting_structure": "a measured one from the Crystallography Open Database"}, "values": {"host_band_gap_eV": 2.99, "stable_charges": [1, -1, -3], "further_charges_may_be_stable": true, "transition_levels": [{"charges": "+1/-1", "above_valence_band_eV": 0.74, "below_conduction_band_eV": 2.25}, {"charges": "-1/-3", "above_valence_band_eV": 1.6, "below_conduction_band_eV": 1.39}], "formation_energy_with_fermi_level_at_valence_band_top_eV": {"+1": 1.98, "0": 3.33, "-1": 3.45, "-3": 6.66}, "formation_energy_with_fermi_level_in_mid_gap_eV": 1.96, "growth_for_these_energies": {"favours_the_defect": "most", "chemical_potentials_from_elements_at_0_K_eV": {"La": -6.08}, "in_equilibrium_with": ["Br₂ gas at 1000 K and 1 bar", "solid Sb₂S₃ from the Materials Project", "solid La₂SbS₅Br from the Materials Project"]}, "opposite_growth": {"chemical_potentials_from_elements_at_0_K_eV": {"La": -5.5}, "in_equilibrium_with": ["elemental Sb", "solid LaSBr (structure by analogy)"], "adds_to_formation_energy_eV": 0.58}}, "ground_state": {"method": "r²SCAN+rVV10", "program": "our DFT code", "energy_above_hull_meV_per_atom": 0, "magnetic_order": "none"}, "notes_on_the_results": {"notes": ["Aligned by the mean electrostatic potential, HSE06's valence-band top lies 0.31 eV below r²SCAN+rVV10's, and its conduction-band bottom 0.23 eV above r²SCAN+rVV10's, whose gap is 2.46 eV with the supercell's settings. These values leave out spin–orbit coupling, which narrows the ground state's gap by 0.07 eV. Unless it is said below, a deep level stays put while those edges move, so its depth changes by that edge's shift.", "The level (+1/−1) takes more than one electron at once (negative U), and there the charge 0 lies 0.61 eV higher. The level (−1/−3) takes more than one electron at once (negative U), and there the charge −2 lies 0.29 eV higher with its hole self-trapped (and its self-interaction taken out).", "At a charge of −3, its 3 nearest S (at first 2.93 to 3.24 Å away) move by up to 0.2 Å outwards and 0.2 Å inwards, and its 6 nearest Br (at first 3.09 to 3.30 Å away) move by up to 0.6 Å outwards and 0.1 Å inwards. At a charge of −1, one S atom nearby moves 1.1 Å towards the site, and then has 1 S at 2.05 Å, while 2 other S atoms move 0.7 to 0.8 Å. At a charge of +1, one S atom nearby moves 1.9 Å towards the site, and then has 2 S at 2.07 Å.", "The following capture's numbers are only for information, and aren't settled, since one of its two states is never stable. At a charge of −2 the defect can capture an electron from the conduction-band bottom, which frees 1.68 eV. The atoms then move, by 5.6 amu^½ Å in mass-weighted distance, and give 0.55 eV to phonons, so the emission peaks at 1.13 eV. Of that relaxation, 0.14 eV is the correction for the cell's size, mostly for the ions' polarisation beyond it. The motion and its forces are only those within the cell. By the forces that set off that motion, the phonons' mean energy is 25 meV, and so the Huang–Rhys factor is 22. That makes the band 0.28 eV wide at half its height in the cold, and 0.41 eV at 300 K. The two states' parabolas cross 0.58 eV up, which is the classical barrier to capture without light. Any error in HSE06's gap passes into these energies. This capture is at the level (−2/−3), 1.31 eV above the valence-band top and 1.68 eV below the conduction-band bottom. That isn't among the levels above, since the state at a charge of −2 misses being stable by 0.29 eV where it comes nearest. In that state the hole traps itself. 48% of its orbital is on one S, with 26% in all on two more S nearby. The first S's bond to Sb, of 2.38 Å, lengthens by 0.09 Å, and its 2 bonds to La, of 2.90 to 2.95 Å, lengthen by between 0.07 and 0.11 Å. Farther out, one S at 3.62 Å moves most, by 0.27 Å.", "At a charge of −1 at least one starting structure didn't settle, or rearranged the whole cell, and is left out. At a charge of −1 or above, the vacancy's holes can bond the anions around it in many ways. So further starting structures brought those anions together, or moved one towards the empty site. The most promising new structures, if any, were also relaxed in r²SCAN+rVV10, and count where it finds them clearly lower. A still lower one isn't ruled out.", "With the Fermi level at the valence-band top, Sb on La's site and a distant vacancy of Sb together cost 0.6 eV less, so there this vacancy may turn into such a pair.", "With the Fermi level at the valence-band top, the formation energy is 5.35 eV at a charge of −2. By these runs that charge is never stable.", "Br₂ is taken as no richer than at 1000 K and 1 bar, and all else is at 0 K. With the Fermi level less than 0.77 eV below the conduction-band bottom its energy is below zero, so it would form until it had pushed the Fermi level back.", "The size correction reaches 1.5 eV, so the energy at a charge of −3 is less sure. Only the nearest neighbours are listed, so longer bonds may be left out. HSE06 often makes so wide a gap too narrow, by a few tenths of an eV or, in the widest, by over 2 eV, so levels may lie further from one edge or both than is given, and one just inside the true gap may be missed. The edges' error also passes into the formation energies of charged states, and of those with a shallow or localised carrier."], "on_the_method": {"known_error": "This sort of defect wasn't checked systematically, but donors' levels deeper than 0.1 eV were 0.4 eV from measured ones on average, and anion vacancies' 0.6 eV; formation energies were 0.5 eV off for Schottky and Frenkel pairs, nearly all in halides, and a like calculation of neutral oxygen vacancies was 0.8 eV off."}}, "run_times": {"this_property": ["Our DFT code, r²SCAN single point, 2 runs (48 atoms): 24 s (36 k-points) and 37 s (12 k-points) on 16 vCPUs.", "Our DFT code, r²SCAN single point with band energies, 2 runs (48 atoms, 12 k-points): 36 s (bands at 38 k-points) and 37 s (bands at 37 k-points) on 16 vCPUs (AMD EPYC).", "Our DFT code, HSE06 single point with band energies (48 atoms, 4 k-points, bands at 3 k-points): 15 min on 32 vCPUs (Intel Xeon).", "Our DFT code, r²SCAN single point with band energies (48 atoms, 16 k-points, bands at 4 k-points): 39 s on 16 vCPUs (Intel Xeon).", "Our DFT code, r²SCAN DFPT Γ-point phonons, permittivity and Born charges with their ground state (48 atoms, 12 k-points, further k-points of its own for the field's response): 15 min on 16 vCPUs (Intel Xeon).", "pydefect, finite-size charge corrections, 73 runs: 1 to 13 s each on 4 vCPUs (AMD EPYC), summing to 3.5 min.", "Its runs, timed or not, include those on the perfect crystal, and any on an element, but not those behind its hull of competing phases."]}}